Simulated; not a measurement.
{"formula": "K4Na2AsP", "space_group": "P-6m2", "property": "orbital make-up of the electronic states", "method": {"name": "r²SCAN+rVV10, with Löwdin's projections of the states", "program": "our DFT code", "known_error": "In our tests on 61 crystals, our DFT code and VASP agreed within 0.05 eV on a centre and 1 point on a share nine times in ten, but another choice of orbitals often changes a share by 10 to 60% of itself, and typically moves a centre by 0.1 eV, or by 0.3 for an early metal's d and 0.7 for a metal's p."}, "notes": ["Our DFT code projects the states on free atoms' orbitals, made orthogonal by Löwdin's method, and our own script averages over energy, so counts and shares are approximate.", "A shell's centre is the mean energy of the middle 80% of its filled states, over all its element's atoms, and its marks are the means around their 10% and 90% points. Its count includes its share of the bonds, so a formally empty shell has one too.", "Energies are from the valence-band top, and states are counted down to −17 eV. A shell may have gaps between its marks, so its centre is a mean and needn't be a level. Weight in a distant band can pull a mark far out, and the centre too.", "The shares of the highest filled and the lowest empty state are means over any states that are degenerate with them. Those within 0.3 eV can differ, since a flatter band nearby can outweigh that state."], "caution": "Some of these results are doubtful; see the notes after them.", "structure": {"cell": {"a": 5.241, "c": 10.325}, "sites": [["K", "2g", 0, 0, 0.3378], ["K", "2h", "1/3", "2/3", 0.1674], ["Na", "1e", "2/3", "1/3", 0], ["Na", "1f", "2/3", "1/3", 0.5], ["As", "1a", 0, 0, 0], ["P", "1d", "1/3", "2/3", 0.5]], "relaxed_in": "r²SCAN+rVV10", "starting_structure": "a calculated one from the Open Quantum Materials Database"}, "values": {"filled_shells": {"K 3p": {"electrons_per_atom": 6.0, "centre_eV": -14.68, "lower_mark_eV": -14.9, "upper_mark_eV": -14.4}, "As 4s": {"electrons_per_atom": 1.8, "centre_eV": -8.63, "lower_mark_eV": -8.7, "upper_mark_eV": -8.6}, "As 4p": {"electrons_per_atom": 4.8, "centre_eV": -0.52, "lower_mark_eV": -1.2, "upper_mark_eV": -0.1}, "P 3p": {"electrons_per_atom": 4.8, "centre_eV": -0.52, "lower_mark_eV": -1.2, "upper_mark_eV": -0.2}}, "shares_within_0.3_eV_of_the_valence_band_top_percent": {"As 4p": 48, "P 3p": 44, "the rest": 7}, "shares_within_0.3_eV_of_the_conduction_band_bottom_percent": {"As 4s": 10, "As 4p": 6, "P 3p": 6, "the rest": 78}, "shares_of_the_highest_filled_state_percent": {"As 4p": 67, "P 3p": 28, "the rest": 5}, "shares_of_the_lowest_empty_state_percent": {"As 4s": 12, "the rest": 88}}, "ground_state": {"method": "r²SCAN+rVV10", "program": "our DFT code", "energy_above_hull_meV_per_atom": 1, "magnetic_order": "none"}, "notes_on_the_results": {"notes": ["The highest energy at which K 3p holds most of the states is −14.37 eV, and the next band begins 5.60 eV above that.", "The rest of the states lies in shells that aren't named, such as most elements' outer s, or in no orbital, as between the atoms. At the conduction-band bottom it is so large that the named shells are a poor description. Most metals' empty p shells aren't projected on, so their neighbours' counts and shares take in part of that weight.", "The remaining notes are on the crystal's structure and ground state.", "At its size, the gap in r²SCAN+rVV10 is typically 20 to 40% too narrow, by our tests, and can be under half the real one."]}, "run_times": {"this_property": ["Our DFT code, r²SCAN+rVV10 single point with density of states (8 atoms, 147 k-points, 864-point k-mesh for the density of states): 18 s on 16 vCPUs (Intel Xeon)."]}}